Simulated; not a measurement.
{"formula": "Ti5Si3", "space_group": "P6_3/mcm", "property": "surface energy and work function", "of": {"face": "(1 0 -1 1)", "terminations": ["Si, with Ti at 0.10 Å beneath it as cut", "2 Ti, with Si at 0.57 Å beneath it as cut"]}, "method": {"name": "r²SCAN on a slab", "program": "dft", "known_error": "In our r²SCAN tests, work functions were 0.2 eV too low on average and up to 0.7 (37 faces of 16 crystals), and five elements' mean surface energies within 21% of measurement; compounds' are untested."}, "notes": ["The surface stress is rough: in our test on one face of a metal, it went from 0.8 to 1.9 N/m with the mesh and the thickness.", "The cut breaks 29.4 Ti–Ti (2.55 to 3.23 Å) and 27.7 Ti–Si (2.56 to 2.76 Å) bonds per nm², for the two new faces together.", "The slab's two sides differ, so its energy and stress are their means, and any pair of numbers is in the order of the terminations.", "The slab is bare and stoichiometric. A learned potential (PET-OMat) chose its cut and starting positions, from which r²SCAN relaxed it, with its middle held. A reconstruction may have been missed, and no other thickness was tried."], "values": {"mean_surface_energy_J_per_m2": 2.39, "work_function_eV": [3.7, 3.51], "mean_tensile_surface_stress_averaged_over_directions_N_per_m": 1.5, "outer_atoms_move_out_from_slab_middle_A": [{"Si": -0.26}, {"Ti": {"least": -0.47, "greatest": -0.26}}]}, "measured": ["Measured on Ti5Si3 (P63/mcm): work function 3.71 eV."], "structure": {"cell": {"a": 7.446, "c": 5.109}, "sites": [["Ti", "4d", "1/3", "2/3", 0], ["Ti", "6g", 0.2505, 0, 0.25], ["Si", "6g", 0.608, 0, 0.25]], "relaxed_in": "r²SCAN", "starting_structure": "a measured one from the Crystallography Open Database", "slab": {"atoms": 48, "thickness_A": 12.0, "surface_cell": {"a": 7.45, "b": 9.03, "gamma": 65.7}}}, "ground_state": {"method": "r²SCAN", "program": "dft", "energy_above_hull_meV_per_atom": 0, "magnetic_order": "none"}, "notes_on_the_results": {"notes": ["Another cut of this face gives 2.36 J/m²."]}, "run_times": {"this_property": ["The learned potential PET-OMat, first guess at the structure, which DFT may not use (16 atoms): 11 s on 4 vCPUs (AMD EPYC).", "The learned potential PET-OMat, screening and relaxations of candidate slabs, 3 runs (at most 112 atoms): from 34 s (1 face) to 92 s (11 faces) on 16 vCPUs (AMD EPYC), summing to 2.7 min.", "r²SCAN relaxation in a fixed cell, 5 runs (cell with vacuum): from 66 s (32 atoms, 25 k-points, 4 steps) to 10 min (48 atoms, 20 k-points, 5 steps) on 16 vCPUs, summing to 21 min.", "r²SCAN single point, 8 runs: from 12 s (16 atoms, 832 k-points) to 99 s (48 atoms, 48 k-points, cell with vacuum) on 16 vCPUs, summing to 7.3 min.", "Together these used 8.3 vCPU-hours.", "These runs were for 5 cuts of its faces together."]}}